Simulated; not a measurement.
{"formula": "C7H15NO3", "space_group": "P2_1", "property": "orbital make-up of the electronic states", "method": {"name": "r²SCAN+rVV10, with Löwdin's projections of the states", "program": "our DFT code", "known_error": "In our tests on 61 crystals, our DFT code and VASP agreed within 0.05 eV on a centre and 1 point on a share nine times in ten, but another choice of orbitals often changes a share by 10 to 60% of itself, and typically moves a centre by 0.1 eV, or by 0.3 for an early metal's d and 0.7 for a metal's p."}, "notes": ["Our DFT code projects the states on free atoms' orbitals, made orthogonal by Löwdin's method, and our own script averages over energy, so counts and shares are approximate.", "A shell's centre is the mean energy of the middle 80% of its filled states, over all its element's atoms, and its marks are the means around their 10% and 90% points. Its count includes its share of the bonds, so a formally empty shell has one too.", "What a shell has below the lowest energy that is counted, as in the 2s bands of N, O and F, is left out, so its count can be short.", "Energies are from the valence-band top, and states are counted down to −12 eV. A shell may have gaps between its marks, so its centre is a mean and needn't be a level. Weight in a distant band can pull a mark far out, and the centre too.", "The shares of the highest filled and the lowest empty state are means over any states that are degenerate with them. Those within 0.3 eV can differ, since a flatter band nearby can outweigh that state.", "The rest of the states lies in shells that aren't named, such as most elements' outer s, or in no orbital, as between the atoms.", "The remaining notes are on the crystal's structure and ground state.", "In a crystal of molecules, the gap in r²SCAN+rVV10 was typically 35 to 45% narrower than by G₀W₀ in our tests."], "structure": {"cell": {"a": 7.494, "b": 5.676, "c": 9.286, "beta": 98.31}, "sites": [["C", "2a", 0.0828, 0.0021, 0.1335], ["C", "2a", 0.1783, 0.0259, 0.7133], ["C", "2a", 0.209, 0, 0.4454], ["C", "2a", 0.2724, 0.9055, 0.5983], ["C", "2a", 0.3047, 0.8519, 0.3431], ["C", "2a", 0.303, 0.7056, 0.0964], ["C", "2a", 0.4014, 0.1056, 0.1543], ["H", "2a", 0.0118, 0.3672, 0.8414], ["H", "2a", 0.0603, 0.1679, 0.1869], ["H", "2a", 0.073, 0.0293, 0.0164], ["H", "2a", 0.0627, -0.0258, 0.4194], ["H", "2a", 0.1423, 0.3304, 0.3968], ["H", "2a", 0.2033, 0.5743, 0.1154], ["H", "2a", 0.2452, 0.7157, 0.6004], ["H", "2a", 0.2586, 0.6712, 0.3494], ["H", "2a", 0.2867, 0.7577, -0.0177], ["H", "2a", 0.3876, 0.2505, 0.2281], ["H", "2a", 0.3682, 0.1578, 0.0408], ["H", "2a", 0.4178, 0.9327, 0.6223], ["H", "2a", 0.4508, 0.8588, 0.3747], ["H", "2a", 0.4402, 0.6448, 0.1328], ["H", "2a", 0.4637, 0.5298, 0.8237], ["O", "2a", -0.0095, 0.4941, 0.2945], ["O", "2a", 0.2707, 0.1461, 0.8096], ["O", "2a", 0.2516, 0.2431, 0.4404], ["N", "2a", 0.2708, 0.9188, 0.1833]], "relaxed_in": "r²SCAN+rVV10", "starting_structure": "a measured one from the Crystallography Open Database"}, "values": {"filled_shells": {"C 2p": {"electrons_per_atom": 2.8, "centre_eV": -5.17, "lower_mark_eV": -8.2, "upper_mark_eV": -2.9}, "H 1s": {"electrons_per_atom": 0.6, "centre_eV": -5.35, "lower_mark_eV": -9.2, "upper_mark_eV": -3.2}, "O 2p": {"electrons_per_atom": 4.8, "centre_eV": -2.63, "lower_mark_eV": -7.0, "upper_mark_eV": -0.1}, "N 2p": {"electrons_per_atom": 2.4, "centre_eV": -6.09, "lower_mark_eV": -8.2, "upper_mark_eV": -3.7}}, "shares_within_0.3_eV_of_the_valence_band_top_percent": {"O 2p": 86, "C 2p": 10, "H 1s": 1, "the rest": 3}, "shares_within_0.3_eV_of_the_conduction_band_bottom_percent": {"C 2p": 47, "O 2p": 26, "H 1s": 13, "the rest": 13}, "shares_of_the_highest_filled_state_percent": {"O 2p": 84, "C 2p": 12, "H 1s": 1, "N 2p": 1, "the rest": 3}, "shares_of_the_lowest_empty_state_percent": {"C 2p": 47, "O 2p": 26, "H 1s": 15, "the rest": 12}}, "ground_state": {"method": "r²SCAN+rVV10", "program": "our DFT code", "energy_above_hull_meV_per_atom": 139, "magnetic_order": "none"}, "notes_on_the_results": {"notes": ["The remaining notes are on the crystal's structure and ground state.", "Its volume ends 7% smaller and its cell's b ends 7% shorter than in the measured structure from which it began. The calculation leaves out thermal and zero-point expansion."]}, "run_times": {"this_property": ["Our DFT code, r²SCAN+rVV10 single point with density of states (52 atoms, 60 k-points, 480-point k-mesh for the density of states): 1.9 min on 16 vCPUs (AMD EPYC)."]}}